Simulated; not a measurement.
{"formula": "Sc2Cr2O7", "space_group": "C2/m", "property": "magnetocrystalline anisotropy and orbital moments", "method": {"name": "r²SCAN with spin–orbit coupling, in the projected form, by second variation", "program": "dft", "known_error": "Our tests hardly cover such a crystal, and so don't give its error. r²SCAN has no unique form for spins that can tilt. On 60 random magnets with small cells, in the DFT code but with older PAW data and coarser k-meshes, the spin–orbit part in its multicollinear form, which we trust less, differed from the projected form's by a median of 21%, and had the other sign for 6. In the projected form, second variation came within 10% of self-consistent runs for 56 of the 58 of those that had both."}, "notes": ["These values belong to the calculated collinear order, which may well not be the real one, and another order would have others.", "In the calculated order, spins are parallel out to 3.08 Å, and opposed in all of the Cr–Cr pairs at 3.52 Å and in half at 4.58 Å. The real crystal's pattern can be another.", "Spin–orbit coupling is added to the collinear state by second variation. In r²SCAN the spin moments within atomic spheres are Cr ±1.45 μB. This calculation leaves out the U, so its moments and gap differ from the ground state's. Without spin–orbit coupling, and on a rough k-mesh, the gap is about 1.6 eV.", "The anisotropy is for 0 K, and includes the dipolar energy. We haven't tested the orbital moments against measurements.", "The remaining notes are on the crystal's structure and ground state.", "In our tests on oxides, the gap in r²SCAN with a U missed measured ones by 0.5 eV on average, and was about as often too wide as too narrow.", "r²SCAN+U can choose the wrong magnetic order, or give one to a crystal that really has none."], "caution": "Some of these results are doubtful; see the notes after them.", "values": {"anisotropy_constant_MJ_per_m3": 0.01, "anisotropy_energy_meV_per_magnetic_atom": 0.0045, "easy_axis": "[−0.17 1 −0.45]", "hard_axis": "[1 −0.03 −0.65]", "direction_is_clear_of_the_known_error": false, "orbital_moments_μB": {"spins along [−0.17 1 −0.45]": {"Cr": -0.029}, "spins along [0.53 0.16 1]": {"Cr": -0.027}}}, "structure": {"cell": {"a": 6.26, "b": 8.903, "c": 5.022, "beta": 100.47}, "sites": [["Sc", "4g", 0, 0.3115, 0], ["Cr", "4i", 0.2535, 0, 0.3944], ["O", "2c", 0, 0, 0.5], ["O", "4i", 0.4302, 0, 0.7264], ["O", "8j", 0.2291, 0.1686, 0.2021]], "relaxed_in": "r²SCAN+U (U = 1 eV on Cr)", "starting_structure": "a calculated one from the Alexandria database"}, "ground_state": {"method": "r²SCAN+U", "program": "dft", "energy_above_hull_meV_per_atom": 71, "magnetic_order": "antiferromagnetic"}, "notes_on_the_results": {"notes": ["These values may be far off, even in sign, since it is an insulator whose Cr has 2 of one spin's d orbitals, and none of the other's, over 80% full.", "The easiest direction comes out as [−0.17 1 −0.45]. Spins along [0.53 0.16 1] cost 0.0045 meV per magnetic atom more, and along [1 −0.03 −0.65], the hardest, 0.0778. The barrier between the first two is K = 0.0104 MJ/m³. K is less than semilocal functionals usually miss by in an insulator, so which direction is easier isn't settled. The order has less symmetry than the crystal, and this is for the domain whose spins are reversed by the shortest step along [1 −1 0] and kept by that along [110].", "In meV per magnetic atom, the energy along [0.53 0.16 1] less that along [−0.17 1 −0.45] is made of +0.0071 from spin–orbit coupling in second variation and −0.0027 from the dipolar fields between the atoms (without a sample's shape). Half the change in each element's spin–orbit energy is Sc −0.0008, Cr +0.0069, O +0.0010. That splits what two elements cause together equally between them, and would add up to the first part if second order were exact.", "Orbital moments are means over a site's atoms, projected on orthogonalised (Löwdin) atomic orbitals, in second variation, and positive where parallel to the atom's spin.", "The dipolar part is summed over the spin density of the run without spin–orbit coupling. It leaves out each atom's field on itself, taking an atom to be all the points that lie nearest to it. With touching spheres as the atoms, it would be −0.0030 meV per magnetic atom, in place of −0.0027.", "In its projected form, r²SCAN sees the spin density only along the direction that is being tested, so a tilt of the spins away from that direction has no exchange field.", "The finest k-mesh has 384 points, with a smearing of 0.05 eV. The directions are compared by their free energies at that smearing. The PAW data and the cutoff, of 594 eV, are the defaults of the DFT code."]}, "run_times": {"this_property": ["r²SCAN single point (22 atoms, 48 k-points, spin-polarised): 20 s on 4 vCPUs (Intel Xeon).", "NumPy and SciPy, dipolar sum over the spin density: 9 s on 4 vCPUs (Intel Xeon).", "r²SCAN single point with force-theorem magnetic anisotropy, continued from the converged state (22 atoms, 48 k-points, 384-point k-mesh for the non-self-consistent bands, spin-polarised): 6.2 min on 4 vCPUs (Intel Xeon).", "Together these used 27 vCPU-minutes."]}}